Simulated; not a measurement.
{"formula": "CaNbO3", "space_group": "Pnma", "property": "vacancy", "of": {"defect": "O vacancy", "site": ["O", "8d", 0.2044, 0.5444, 0.7001], "charge": 0}, "method": {"name": "r²SCAN supercell, relaxed in a fixed cell", "program": "dft", "known_error": "In 25 pure metals the vacancy's energy was 0.3 eV from the measured one on average and up to 1.1 eV off, and O's in twelve oxides 0.8 eV and up to 1.9; no alloy or metallic compound was checked, and of magnetic compounds only two oxides, whose O vacancies were 0.3 and 0.9 eV too high."}, "notes": ["Those differ slightly, which adds to the error of any difference between the runs, and can by itself fail a check.", "It is in a supercell of 80 atoms that repeats every 11.0 Å.", "In the compound the chemical potential of O is at most its element's, and wherever it is lower, the vacancy costs less by as much.", "An element's sites are numbered in the order in which the structure lists them."], "caution": "Some of these results are doubtful; see the notes after them.", "values": {"formation_energy_with_its_atom_put_in_its_element_eV": 5.93, "the_same_with_no_atom_moved_eV": 6.52, "element_as": "O₂ molecules", "change_of_net_moment_muB": null}, "structure": {"cell": {"a": 5.649, "b": 7.874, "c": 5.497}, "sites": [["Ca", "4c", 0.0514, 0.25, 0.4906], ["Nb", "4a", 0, 0, 0], ["O", "4c", 0.4748, 0.25, 0.5845], ["O", "8d", 0.2044, 0.5444, 0.7001]], "relaxed_in": "r²SCAN", "starting_structure": "a calculated one from the Materials Project"}, "ground_state": {"method": "r²SCAN", "program": "dft", "energy_above_hull_meV_per_atom": 62, "magnetic_order": "none"}, "notes_on_the_results": {"notes": ["Of the sites that DFT relaxed, the cheapest is O2.", "Relaxing moves the nearest atoms: 2 Nb by 0.54 Å inwards on average; 1 Ca by 0.07 Å outwards. The distances that shorten by 0.4 Å or more, to under 3.6 Å, are 1 Nb–Nb from 3.94 to 2.83 Å and 1 Nb–O from 4.04 to 3.56 Å.", "The final run's finer k-points raised the vacancy's energy by 0.09 eV, which is included. A learned potential (PET-OMat) gave DFT its first guesses, and found no other low minimum by pushing the atoms around this vacancy. From the undistorted crystal, DFT reached the same energy. Also relaxed: O1, 0.08 eV higher (its largest move is Nb's 0.53 Å and its shortest new contact is Nb–Nb at 2.88 Å).", "It came out with a moment of 2.2 μB, which isn't settled, since r²SCAN gives false moments to some non-magnetic metals."]}, "run_times": {"this_property": ["The learned potential PET-OMat, relaxations of a supercell with a vacancy (79 atoms, 2 defect positions): 38 s on 16 vCPUs (Intel Xeon).", "r²SCAN relaxation in a fixed cell, 9 runs (16 k-points): from 55 s (79 atoms, 6 steps) to 5.0 min (79 atoms, spin-polarised, 7 steps) on 16 vCPUs (AMD EPYC), summing to 22 min.", "r²SCAN single point, 11 runs: from 25 s (20 atoms, 576 k-points) to 4.8 min (79 atoms, 16 k-points, spin-polarised) on 16 vCPUs (AMD EPYC), summing to 34 min.", "r²SCAN single point (20 atoms, 64 k-points): 14 s on 4 vCPUs (AMD EPYC).", "r²SCAN single point (79 atoms, 144 k-points, spin-polarised): 17 min on 32 vCPUs (AMD EPYC).", "r²SCAN single point (79 atoms, 144 k-points, spin-polarised): 80 min on 16 vCPUs (AMD EPYC).", "Together these used 45 vCPU-hours.", "Its runs, timed or not, include those on the perfect crystal, but not any shared ones behind its element's energy."]}}